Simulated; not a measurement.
{"formula": "MgFeGaO4", "space_group": "Imma", "property": "band gap", "method": {"name": "HSE06, without phonons or spin–orbit coupling", "program": "dft", "known_error": "In our tests on 44 magnetic insulators of 3d metals, HSE06 missed the measured gap, mostly an edge of absorption, by 0.7 eV on average, and was usually too wide."}, "notes": ["Whether the gap is direct is judged in the zone of the magnetic cell, which is twice as large as the crystal's primitive cell and folds its bands.", "Excitations within a partly filled d shell can absorb light far below this gap.", "The remaining notes are on the crystal's structure and ground state.", "r²SCAN+U can choose the wrong magnetic order, or give one to a crystal that really has none."], "values": {"band_gap_eV": 3.12, "gap_type": "direct", "least_direct_gap_eV": 3.12, "sizes_of_the_largest_moments_within_atomic_spheres_μB": {"Fe": 4.07, "O": 0.19}}, "structure": {"cell": {"a": 5.948, "b": 5.929, "c": 8.426}, "sites": [["Mg", "4e", 0, 0.25, 0.6259], ["Fe", "4c", 0.25, 0.25, 0.25], ["Ga", "4a", 0, 0, 0], ["O", "8h", 0, 0.0182, 0.2367], ["O", "8i", 0.226, 0.25, 0.0084]], "relaxed_in": "r²SCAN+U (U = 2.5 eV on Fe)", "starting_structure": "a calculated one, made by putting other elements into a structure from the Materials Project or the Crystallography Open Database and relaxing it with the learned potential PET-OMat"}, "ground_state": {"method": "r²SCAN+U", "program": "dft", "energy_above_hull_meV_per_atom": 38, "band_gap_eV": 2.13, "magnetic_order": "antiferromagnetic"}, "run_times": {"this_property": ["HSE06 single point with band energies (28 atoms, 24 k-points, bands at 3 k-points, spin-polarised): 61 s on 16 vCPUs (AMD EPYC)."]}}